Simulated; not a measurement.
{"material": "amorphous Fe₇₃B₂₂W₅", "nominal_atomic_percent": {"B": 22.0, "Fe": 73.0, "W": 5.0}, "how_its_cells_were_made": "The learned potential PET-OMat-S 1.0 cooled 4 melts of about 100 atoms (starting temperature 2400 to 2700 K) at 67 to 74 K/ps, with its pressure corrected to DFT's, to 45% of their starting temperature, and then to 300 K in a few ps. VASP, in r²SCAN at one k-point, with collinear spin from a ferromagnetic start, then relaxed each glass's atoms and volume at 0 K. So fast a quench leaves more disorder than a real glass has, and the composition may really crystallise or unmix.", "cell": "Number 3 of 4. One cell's values scatter about the glass's.", "atoms_in_the_cell": {"B": 22, "Fe": 73, "W": 5}, "structure": {"method": "A learned potential's quench, relaxed in r²SCAN by VASP.", "cubic_cell_side_angstrom": 10.219, "positions_angstrom": {"B": [[5.34, 1.49, 4.48], [8.55, 1.68, 5.01], [2.17, 1.1, 7.02], [6.04, 2.13, 7.89], [10.19, 6.03, 3.33], [5.47, 5.26, 10.22], [0.09, 8.68, 1.71], [2.14, 0.71, 1.62], [8.3, 1.25, 3.09], [7.06, 4.31, 5.81], [7.16, 4.61, 2.54], [3.03, 7.79, 0.13], [2.07, 2.7, 0.06], [9.5, 3.15, 7.8], [6.96, 7.56, 1.43], [5.01, 9.94, 4.79], [9.96, 5.71, 10.0], [8.85, 9.26, 8.2], [3.87, 5.36, 3.33], [1.61, 5.21, 5.95], [2.86, 8.93, 9.02], [4.48, 6.75, 4.19]], "Fe": [[7.18, 8.37, 7.3], [0.21, 1.56, 6.22], [7.61, 5.33, 0.38], [1.5, 9.74, 5.47], [9.33, 1.24, 8.49], [7.52, 8.34, 9.75], [1.3, 4.4, 3.86], [3.41, 8.56, 4.67], [10.1, 3.85, 5.9], [5.21, 7.5, 0.29], [8.42, 0.11, 6.45], [2.31, 3.14, 5.9], [0.44, 5.11, 7.87], [9.06, 7.19, 0.99], [7.15, 0.38, 8.61], [7.88, 6.55, 3.04], [5.51, 5.92, 2.04], [3.43, 9.59, 7.06], [5.38, 1.53, 9.89], [5.97, 5.13, 4.21], [5.37, 8.17, 5.89], [0.02, 0.57, 2.11], [6.15, 1.29, 2.37], [3.03, 4.92, 7.7], [5.21, 3.17, 5.98], [7.73, 2.51, 6.73], [9.69, 3.51, 9.9], [3.55, 7.42, 2.24], [6.41, 6.49, 8.71], [7.03, 0.3, 4.52], [3.54, 5.11, 5.29], [8.16, 3.01, 1.84], [10.07, 8.04, 3.65], [9.82, 2.61, 3.74], [9.76, 4.77, 1.78], [1.59, 9.26, 0.43], [3.86, 0.35, 3.12], [2.82, 4.45, 1.8], [7.86, 6.29, 6.05], [3.67, 2.11, 1.46], [6.19, 9.74, 0.79], [4.16, 3.12, 3.65], [7.82, 8.3, 4.8], [1.37, 7.1, 9.11], [3.76, 3.52, 9.68], [1.91, 7.28, 6.7], [9.7, 8.36, 6.32], [9.17, 7.08, 8.46], [8.11, 4.76, 7.85], [8.62, 4.67, 4.15], [2.92, 0.87, 9.36], [7.55, 2.82, 9.28], [1.0, 2.82, 1.8], [8.17, 1.05, 0.64], [9.54, 9.4, 10.12], [5.77, 3.54, 1.19], [5.68, 4.08, 8.48], [10.13, 6.25, 5.38], [3.93, 7.26, 8.13], [2.04, 6.69, 4.09], [3.55, 1.13, 5.41], [5.72, 0.51, 6.64], [1.83, 1.58, 3.73], [3.88, 9.66, 0.92], [1.53, 4.68, 9.99], [5.08, 9.33, 8.76], [3.52, 5.86, 10.11], [0.64, 1.27, 10.2], [3.93, 2.16, 7.68], [9.68, 0.05, 4.35], [6.96, 2.86, 4.1], [1.81, 9.23, 2.93], [1.37, 2.66, 8.23]], "W": [[0.91, 9.7, 8.04], [5.7, 8.45, 3.15], [8.16, 9.28, 2.35], [5.43, 5.79, 6.66], [1.26, 6.75, 1.52]]}}, "density": {"method": "The volume that VASP's r²SCAN gave after the learned potential's quench.", "known_error": "Against 31 measured amorphous metals it was 3% high on average, and its root-mean-square error in a change was 9%.", "g_per_cm3": 8.14}}